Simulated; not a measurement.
{"subject": "A step of wet etching: the B–O bond of B(OH)₂–OSi(OH)₃, attacked in water by water, helped by NH₃, with 3 further water molecules", "context": "The cluster is a free molecule that stands for one site of borosilicate glass, with no lattice to hold it. The etchant is met in ammonia and the SC-1 clean. Clusters and etchants are crossed systematically, so this needn't be a workable etch, and one step's rate isn't a film's etch rate.", "cluster_smiles": "O[Si](O)(O)[O:2][B:1](O)O", "etchant_smiles": "[OH2:3].N", "numbered_atoms": "1 is the centre, 2 leaves it, and 3 or an atom like it attacks. Protons on N, O, S and halogens are free to move, so the names are of the starting forms.", "total_charge": 0, "method": {"search": "A learned potential (OrbMol-v2), with a correction for the solvent that we fitted to DFT, searched at random for the complexes, intermediates and saddles, with protons passing directly or by way of the other molecules. It kept only paths on which the named etchant breaks the named bond, though a water may bind the centre too, and which leave the cluster's other bonds whole. So an attack by another of the molecules, on another bond or on a capping group may be faster. Most of that search ran on a quicker network that we taught to copy the potential, which then refined the lowest. All structures are closed shells, so no path by way of radicals, or of the solid's own electrons and holes, was searched.", "structures_and_vibrations": "B3LYP-D4 in PySCF, in a C-PCM continuum of water with SMD's radii (but at least 2 Å for metals), then converged the lowest candidates, followed each saddle downhill to both its ends by relaxations in short steps, and gave the vibrations, by differences of its forces. Its basis is def2-SVP on H to F, and def2-TZVP on heavier atoms without the main groups' f functions, with diffuse functions on N, chalcogens and halogens. Every structure, vibration and energy here is from DFT or beyond. ", "energies": "Final energies are single points by PySCF, in the def2-TZVPD basis with density fitting, in SMD's continuum of water at 25 °C, with SMD18's radii for Br and I and at least 2 Å for each metal. Elements past Kr have def2's scalar-relativistic core potentials, and there is no other relativity, no spin–orbit coupling and no counterpoise correction. The second continuum is C-PCM, with 1.2 times the van der Waals radii (1.32 Å for H, and at least 2.4 Å for metals) and no surface tensions. The values in a vacuum are on the same structures. There most ions with two or more negative charges don't bind their last electrons, which only the basis holds in. CCSD(T) is a composite estimate of its basis limit in a vacuum, with ωB97M-V's solvation energy added: Hartree–Fock in quadruple zeta, MP2's correlation extrapolated from triple and quadruple zeta (both by PySCF), and Psi4's DLPNO-CCSD(T) less its local MP2 in triple zeta, with its normal cut-offs, but for a tight one on pairs and looser ones on triples. The bases are jun-cc-pV(n+d)Z for H, B to F and Al to Cl, cc-pwCVnZ for the d block, and aug-cc-pwCVnZ less its highest diffuse shell for the heavier p block, with core potentials from Cu on. The d block's outer cores and the heavier p block's d shells are correlated, and other cores are frozen. On 14 small reactions of ours, the local approximation was 0.014 eV (0.6% of their mean size) from canonical CCSD(T) on average, and at most 0.04 eV (3%), and bound every complex a little too weakly.", "charges_and_bond_orders": "Charges, Wiberg's bond orders (both in intrinsic atomic orbitals) and frontier levels are ωB97M-V's in SMD. Atoms are numbered by their lines in that point's own structure, and angles are in degrees.", "free_energies": "A free energy adds to each method's energy the zero-point and thermal terms of a rigid rotor and harmonic oscillator, with Grimme's free-rotor entropy for soft modes, at 1 mol/L. Each state is the lowest arrangement that was found for it, with no symmetry number or entropy of conformers, so values are for one bond. Changes of conformer and of hydrogen bonds, the moves of protons away from an intermediate's centre or within the reactants' and products' complexes, and a metal's uptake of water are all taken to be fast.", "barriers_and_rates": "The barrier is the largest rise in free energy along the path, from the separate reactants, their complex, or any intermediate that is reached before that rise's top. B3LYP-D4, with estimated thermal terms, judges which minima off the path are so reached. But where such a minimum seemed deep enough to raise the barrier, and its way in lay within about 30 kJ/mol of that top, ωB97M-V at 25 °C settles it for all methods. Every method's barrier is along the path that is lowest by ωB97M-V, which needn't be its own lowest. Rates are Eyring's, with no tunnelling or recrossing. The continuum is that of pure water at 25 °C at every temperature, which is a rough stand-in for a hot or concentrated bath, and its own entropy is counted in the energy. Bringing molecules together costs a gas's entropy here, so a barrier from the separate reactants probably grows too fast with temperature, by roughly 15 kJ/mol in 100 K, and these rates give no reliable activation energy."}, "known_errors": "These calculations missed their check against measurements, in every method. On 31 measured rates of molecules in water, ωB97M-V's barriers are 13 kJ/mol (17%) off on average, which is over a hundredfold in rate. It orders 49 of 53 clearly different pairs of molecules' rates rightly, but its differences are about as far off as the measured ones are large. Against 19 etch rates of Si, Ge and their compounds, each taken as one site's barrier, it's 27 kJ/mol (30%) off, and orders only 16 of 21 clear pairs rightly, so it doesn't predict selectivities. Its 22 activation energies are 30 kJ/mol (51%) too low on average. No molecule tested an oxidation, fluoride's attack on Si, or any bond of Si or Ge but Si–O, and nothing tested HfO₂, ZrO₂, a low-k film or any III–V compound but AlN. For four reactions of fluoroborates, ωB97M-V's barriers are 16 kJ/mol (17%) off on average. Water's own path also runs in such a bath, so a barrier above water's doesn't mean that this etchant slows the step. In our own tests, three new searches in place of the one, with an earlier and less thorough way of following them up, moved 102 barriers by 4 kJ/mol (6%) on average, 13 of them by over 10, and by at most 26. Converging and vibrating the structures again in a triple-zeta basis on every atom moved 21 smaller cases' barriers by 1.2 kJ/mol (1.4%) on average, and by at most 4. The forces leave out the grid's response. Adding it, on a finer grid, moved 34 structures' free energies by 0.3 kJ/mol on average (0.4% of a typical barrier), and by at most 3.", "separate_reactants": {"about": "The zero of every level is the cluster alone at 1 mol/L, and the etchant together with its waters at 1 mol/L, each in the continuum.", "cluster": {"centre": "B2", "centre's_charge": 0.99, "centre's_neighbours": [{"atoms": "B2–O4", "group": "O(Si), which leaves", "length_ang": 1.375, "bond_order": 0.94, "charge": -0.89, "hydrogen_bonds_accepted": 0}, {"atoms": "B2–O1", "group": "OH", "length_ang": 1.367, "bond_order": 1.01, "charge": -0.75, "hydrogen_bonds_accepted": 0, "angle_from_the_leaving_atom": 121}, {"atoms": "B2–O3", "group": "OH", "length_ang": 1.369, "bond_order": 1.0, "charge": -0.75, "hydrogen_bonds_accepted": 0, "angle_from_the_leaving_atom": 119}], "highest_filled_eV": -11.565, "lowest_empty_eV": 0.49}, "etchant_with_its_waters": {"molecules": "NH₃ + 4 H₂O", "highest_filled_eV": -10.638, "imaginary_modes_counted_as_real_per_cm": ["34i"]}}, "mechanism": "associative: the centre takes a new group, and the bond breaks afterwards", "lowest_path_found": [{"point": "the reactants' complex", "molecules": "BSiH₄O₆⁻ + NH₄⁺ + 4 H₂O", "free_energy_at_25_C_kJ_per_mol": {"ωB97M-V": 13.4, "PBE0-D3(BJ)": 0.9, "r²SCAN-D4": -1.7, "LC-ωPBE-D3(BJ)": 9.6, "ωB97M-V in C-PCM": 13.1}, "energy_without_thermal_terms_by_ωB97M-V_kJ_per_mol": -55.6, "centre": "B6", "centre's_charge": 0.97, "centre's_neighbours": [{"atoms": "B6–O5", "group": "O(Si), which leaves", "length_ang": 1.366, "bond_order": 0.97, "charge": -0.87, "hydrogen_bonds_accepted": 0}, {"atoms": "B6–O7", "group": "OH", "length_ang": 1.366, "bond_order": 1.03, "charge": -0.78, "hydrogen_bonds_accepted": 0, "angle_from_the_leaving_atom": 125}, {"atoms": "B6–O8", "group": "OH", "length_ang": 1.38, "bond_order": 0.98, "charge": -0.76, "hydrogen_bonds_accepted": 0, "angle_from_the_leaving_atom": 116}], "imaginary_modes_counted_as_real_per_cm": ["7i"]}, {"point": "saddle 1", "what": "Between the two ends of its descents, B6–O12 forms and H26 moves from O12 to N10.", "unstable_mode_per_cm": "248i", "that_mode_mostly_changes": ["B6–O12"], "free_energy_at_25_C_kJ_per_mol": {"ωB97M-V": 40.8, "PBE0-D3(BJ)": 38.7, "r²SCAN-D4": 32.2, "LC-ωPBE-D3(BJ)": 43.3, "ωB97M-V in C-PCM": 39.3}, "energy_without_thermal_terms_by_ωB97M-V_kJ_per_mol": -27.6, "centre": "B6", "centre's_charge": 0.92, "centre's_neighbours": [{"atoms": "B6–O5", "group": "O(Si), which leaves", "length_ang": 1.397, "bond_order": 0.89, "charge": -0.88, "hydrogen_bonds_accepted": 0}, {"atoms": "B6–O7", "group": "OH", "length_ang": 1.404, "bond_order": 0.91, "charge": -0.74, "hydrogen_bonds_accepted": 1, "angle_from_the_leaving_atom": 117}, {"atoms": "B6–O8", "group": "OH", "length_ang": 1.397, "bond_order": 0.94, "charge": -0.77, "hydrogen_bonds_accepted": 0, "angle_from_the_leaving_atom": 118}, {"atoms": "B6–O12", "group": "OH₂", "length_ang": 1.988, "bond_order": 0.28, "charge": -0.68, "hydrogen_bonds_accepted": 1, "angle_from_the_leaving_atom": 97}], "other_changing_bonds": [{"atoms": "N10–H26", "length_ang": 1.614, "bond_order": 0.2}, {"atoms": "O12–H26", "length_ang": 1.037, "bond_order": 0.64}], "other_imaginary_modes_counted_as_real_per_cm": ["33i"]}, {"point": "intermediate 1", "what": "an adduct", "molecules": "BSiH₆O₇⁻ + NH₄⁺ + 3 H₂O", "free_energy_at_25_C_kJ_per_mol": {"ωB97M-V": 4.5, "PBE0-D3(BJ)": -0.4, "r²SCAN-D4": -4.2, "LC-ωPBE-D3(BJ)": 0.9, "ωB97M-V in C-PCM": 5.8}, "energy_without_thermal_terms_by_ωB97M-V_kJ_per_mol": -76.3, "centre": "B6", "centre's_charge": 0.87, "centre's_neighbours": [{"atoms": "B6–O5", "group": "O(Si), which leaves", "length_ang": 1.463, "bond_order": 0.77, "charge": -0.91, "hydrogen_bonds_accepted": 0}, {"atoms": "B6–O7", "group": "OH", "length_ang": 1.475, "bond_order": 0.78, "charge": -0.78, "hydrogen_bonds_accepted": 1, "angle_from_the_leaving_atom": 106}, {"atoms": "B6–O8", "group": "OH", "length_ang": 1.483, "bond_order": 0.77, "charge": -0.77, "hydrogen_bonds_accepted": 1, "angle_from_the_leaving_atom": 107}, {"atoms": "B6–O9", "group": "OH", "length_ang": 1.487, "bond_order": 0.75, "charge": -0.79, "hydrogen_bonds_accepted": 1, "angle_from_the_leaving_atom": 113}]}, {"point": "saddle 2", "what": "Between the two ends of its descents, B6–O5 breaks.", "unstable_mode_per_cm": "249i", "that_mode_mostly_changes": ["O5–B6"], "free_energy_at_25_C_kJ_per_mol": {"ωB97M-V": 40.0, "PBE0-D3(BJ)": 37.6, "r²SCAN-D4": 29.0, "LC-ωPBE-D3(BJ)": 40.4, "ωB97M-V in C-PCM": 46.5}, "energy_without_thermal_terms_by_ωB97M-V_kJ_per_mol": -37.2, "centre": "B6", "centre's_charge": 0.9, "centre's_neighbours": [{"atoms": "B6–O5", "group": "O(Si), which leaves", "length_ang": 2.037, "bond_order": 0.27, "charge": -0.99, "hydrogen_bonds_accepted": 2}, {"atoms": "B6–O7", "group": "OH", "length_ang": 1.399, "bond_order": 0.93, "charge": -0.77, "hydrogen_bonds_accepted": 1, "angle_from_the_leaving_atom": 100}, {"atoms": "B6–O8", "group": "OH", "length_ang": 1.398, "bond_order": 0.94, "charge": -0.76, "hydrogen_bonds_accepted": 0, "angle_from_the_leaving_atom": 98}, {"atoms": "B6–O12", "group": "OH", "length_ang": 1.411, "bond_order": 0.89, "charge": -0.73, "hydrogen_bonds_accepted": 1, "angle_from_the_leaving_atom": 102}]}, {"point": "the products' complex", "molecules": "SiH₃O₄⁻ + BH₃O₃ + NH₄⁺ + 3 H₂O", "free_energy_at_25_C_kJ_per_mol": {"ωB97M-V": 16.2, "PBE0-D3(BJ)": 5.6, "r²SCAN-D4": 1.1, "LC-ωPBE-D3(BJ)": 13.8, "ωB97M-V in C-PCM": 21.3}, "energy_without_thermal_terms_by_ωB97M-V_kJ_per_mol": -61.4, "centre": "B6", "centre's_charge": 0.96, "centre's_neighbours": [{"atoms": "B6–O5", "group": "O(Si), which leaves", "length_ang": 3.429, "bond_order": 0, "charge": -1.04, "hydrogen_bonds_accepted": 3}, {"atoms": "B6–O7", "group": "OH", "length_ang": 1.38, "bond_order": 0.97, "charge": -0.75, "hydrogen_bonds_accepted": 1}, {"atoms": "B6–O8", "group": "OH", "length_ang": 1.379, "bond_order": 0.99, "charge": -0.75, "hydrogen_bonds_accepted": 0}, {"atoms": "B6–O12", "group": "OH", "length_ang": 1.361, "bond_order": 1.04, "charge": -0.79, "hydrogen_bonds_accepted": 0}]}], "barrier": {"at_25_C_kJ_per_mol": {"ωB97M-V": 40.8, "PBE0-D3(BJ)": 38.7, "r²SCAN-D4": 33.9, "LC-ωPBE-D3(BJ)": 43.3, "ωB97M-V in C-PCM": 46.5}, "range_over_the_methods_kJ_per_mol": 12.6, "that_range_as_percent_of_ωB97M-V's_barrier": 31, "by_ωB97M-V_it_runs": "from the separate reactants to saddle 1", "its_parts_by_ωB97M-V_kJ_per_mol": {"energy_in_a_vacuum": -46.0, "the_continuum": 18.4, "zero_point_energy": 10.3, "thermal_enthalpy": -3.5, "minus_T_times_entropy": 61.6}, "the_same_rise_by_the_structures'_B3LYP-D4_kJ_per_mol": 32.6}, "rates": [{"celsius": 25, "barrier_by_ωB97M-V_kJ_per_mol": 40.8, "log10_of_the_rate_per_second_with_1_mol_per_L_of_etchant": {"ωB97M-V": 5.6, "PBE0-D3(BJ)": 6.0, "r²SCAN-D4": 6.9, "LC-ωPBE-D3(BJ)": 5.2, "ωB97M-V in C-PCM": 4.6}, "log10_of_the_dilute_rate_constant_from_the_separate_reactants_by_ωB97M-V_L_per_mol_s": 5.6}, {"celsius": 80, "barrier_by_ωB97M-V_kJ_per_mol": 52.3, "log10_of_the_rate_per_second_with_1_mol_per_L_of_etchant": {"ωB97M-V": 5.1, "PBE0-D3(BJ)": 5.4, "r²SCAN-D4": 6.4, "LC-ωPBE-D3(BJ)": 4.8, "ωB97M-V in C-PCM": 4.2}}], "net_reaction": {"about": "That bond's reaction with the neutral reagent, between separate molecules in the continuum with no explicit water, each at 1 mol/L but for water, which is pure. Against eight measured equilibria, ωB97M-V's net reactions are 28 kJ/mol (109%) too favourable for the four in which HF replaces a borate's OH, and 6 (47%) off on average for the rest.", "smiles": "O + OB(O)O[Si](O)(O)O >> OB(O)O + O[Si](O)(O)O", "free_energy_at_25_C_kJ_per_mol": {"ωB97M-V": -10.5, "PBE0-D3(BJ)": -11.5, "r²SCAN-D4": -11.2, "LC-ωPBE-D3(BJ)": -10.7, "CCSD(T)": -9.6, "ωB97M-V in C-PCM": -9.5}, "energy_without_thermal_terms_by_ωB97M-V_kJ_per_mol": 4.2}, "other_saddles_or_held_points": {"about": "These are the structures' own B3LYP-D4 energies, with no thermal terms, above the reactants' complex. None is on the paths above.", "list": [{"between": ["the reactants' complex", "an adduct"], "is_a_saddle": true, "energy_kJ_per_mol": 31.4, "changing_bonds_ang": ["B–O 1.95"]}, {"between": ["intermediate 1", "an adduct"], "is_a_saddle": true, "energy_kJ_per_mol": 35.1, "changing_bonds_ang": ["O–H 1.28", "O–H 1.21", "O–H 1.21", "O–H 1.15"]}, {"between": ["the products' complex", "an adduct"], "is_a_saddle": true, "energy_kJ_per_mol": 48.8, "changing_bonds_ang": ["O–B 1.89"]}, {"between": ["intermediate 1", "an adduct"], "is_a_saddle": true, "energy_kJ_per_mol": 92.6, "changing_bonds_ang": ["O–H 1.03", "N–H 3.96", "O–H 1.53"]}]}, "starts_in_the_search": 10239, "series": ["B–OSi(OH)₃, with OH or F on the centre, in which what changes is the number of F groups on the centre", "B(OH)₂ bound to a bridge, in which what changes is the group that leaves", "B(OH)₂–OSi(OH)₃ with each etchant"], "structures_ang": {"the separate cluster": ["O 2.422 1.452 0.560", "B 1.533 0.458 0.258", "O 1.956 -0.838 0.142", "O 0.203 0.745 0.060", "Si -1.135 -0.137 -0.262", "O -1.400 -1.011 1.094", "O -0.992 -1.056 -1.603", "O -2.360 0.864 -0.652", "H 2.009 2.328 0.617", "H 2.907 -0.954 0.293", "H -2.158 -1.614 1.121", "H -0.351 -1.783 -1.606", "H -2.633 1.546 -0.021"], "the reactants' complex": ["O 0.128 2.737 0.198", "Si 0.730 1.330 -0.404", "O 0.313 0.032 0.419", "O 2.385 1.387 -0.460", "O 0.228 1.326 -1.970", "B -0.809 1.160 -2.844", "O -1.916 0.393 -2.617", "O -0.693 1.819 -4.052", "O -1.938 -1.032 -0.313", "N 1.433 -2.378 0.169", "O 0.143 2.902 2.925", "O -1.043 -3.619 -0.547", "O 0.139 0.176 3.054", "H 0.156 2.851 1.181", "H -1.489 -2.743 -0.437", "H 2.786 2.149 -0.905", "H -1.943 -0.103 -1.760", "H -1.440 1.648 -4.644", "H -2.650 -0.801 0.303", "H -1.094 -0.612 0.059", "H 1.852 -2.695 1.049", "H 0.624 -2.988 -0.076", "H 1.066 -1.375 0.270", "H 0.183 1.926 3.098", "H 0.975 3.256 3.275", "H 2.140 -2.427 -0.572", "H -1.443 -4.194 0.123", "H 0.950 -0.207 3.420", "H 0.229 0.084 2.058"], "saddle 1": ["O -1.570 -1.897 1.521", "Si -1.043 -0.372 1.229", "O -1.858 0.347 0.004", "O -1.285 0.523 2.573", "O 0.530 -0.567 0.887", "B 1.597 0.175 0.373", "O 1.375 1.540 0.133", "O 2.896 -0.186 0.742", "O -0.302 2.982 1.907", "N 1.354 -3.170 -1.159", "O -2.451 3.047 0.131", "O 1.513 -0.547 -1.477", "O -0.953 0.039 -2.468", "H -2.510 -2.028 1.710", "H -1.570 0.186 -0.941", "H -0.969 1.461 2.493", "H 2.190 2.014 -0.088", "H 2.957 -1.116 1.001", "H 0.373 2.598 1.306", "H -1.056 3.192 1.308", "H 1.725 -3.749 -1.916", "H 0.371 -3.428 -1.045", "H 1.834 -3.461 -0.303", "H -3.315 3.174 0.551", "H -2.339 2.069 0.067", "H 1.495 -1.579 -1.392", "H 2.308 -0.326 -1.988", "H -1.284 -0.746 -2.930", "H -0.016 -0.175 -2.229"], "intermediate 1": ["O 2.334 1.462 -1.198", "Si 0.779 1.356 -0.702", "O -0.219 1.066 -1.964", "O 0.326 2.875 -0.210", "O 0.583 0.319 0.504", "B 0.687 -1.089 0.886", "O -0.380 -1.321 1.879", "O 2.045 -1.294 1.447", "O 0.459 -2.024 -0.248", "N -2.617 -0.101 0.770", "O 3.893 -0.556 -0.345", "O -2.239 2.728 0.865", "O -1.623 -1.226 -1.690", "H 2.947 0.721 -0.940", "H -0.770 0.243 -1.948", "H 0.934 3.354 0.373", "H -0.483 -2.264 2.072", "H -0.865 -1.661 -1.200", "H 1.243 -2.081 -0.812", "H 2.162 -2.208 1.743", "H -2.558 -0.439 -0.206", "H -3.519 -0.368 1.175", "H -2.512 0.937 0.794", "H 3.254 -0.909 0.335", "H 3.989 -1.266 -0.998", "H -2.846 3.215 0.286", "H -1.345 2.881 0.482", "H -1.830 -0.559 1.297", "H -1.829 -1.792 -2.447"], "saddle 2": ["O 0.445 1.046 -2.454", "Si -0.712 1.112 -1.276", "O -2.138 0.477 -1.810", "O -0.994 2.732 -1.094", "O -0.180 0.362 0.040", "B 1.151 -1.163 -0.188", "O 2.161 -0.495 -0.890", "O 1.275 -1.508 1.162", "O 1.057 1.768 1.913", "N -1.905 -0.819 1.665", "O 3.469 1.254 0.765", "O 0.412 -2.104 -0.934", "O -2.327 -2.129 -0.886", "H 1.229 0.546 -2.137", "H -2.299 -0.466 -1.572", "H -1.802 2.990 -0.629", "H 2.684 0.126 -0.326", "H 1.776 -0.855 1.670", "H 0.746 2.684 1.866", "H 0.545 1.279 1.202", "H -2.372 -1.500 1.048", "H -1.427 -1.312 2.425", "H -1.192 -0.285 1.055", "H 3.801 2.035 0.297", "H 2.643 1.556 1.224", "H -2.599 -0.179 2.062", "H 0.602 -2.038 -1.881", "H -2.702 -2.851 -1.411", "H -1.347 -2.262 -0.903"], "the products' complex": ["O 0.579 -0.608 -2.396", "Si -0.047 0.655 -1.489", "O -1.675 0.395 -1.548", "O 0.258 2.033 -2.314", "O 0.537 0.612 -0.001", "B 1.128 -2.744 0.377", "O 0.398 -2.849 -0.789", "O 1.299 -3.927 1.065", "O 1.515 2.730 1.221", "N -1.272 -0.122 1.850", "O 0.782 4.277 -0.888", "O 1.653 -1.586 0.863", "O -2.246 -1.963 -0.147", "H 1.518 -0.555 -2.631", "H -1.998 -0.425 -1.111", "H 0.420 2.870 -1.804", "H 0.471 -2.069 -1.389", "H 1.764 -3.803 1.906", "H 0.993 2.846 2.029", "H 1.145 1.904 0.783", "H -1.795 -0.869 1.357", "H -0.538 0.249 1.165", "H -1.914 0.625 2.131", "H -0.021 4.778 -0.681", "H 1.037 3.830 -0.039", "H -0.819 -0.509 2.683", "H 1.290 -0.737 0.459", "H -3.009 -2.542 -0.293", "H -1.453 -2.494 -0.371"]}, "run_times": ["search by a learned potential (OrbMol-v2) plus a model of solvation (29 atoms): 818 s on 32 vCPUs (AMD EPYC).", "convergence of saddles, with the descents to their ends, by B3LYP-D4 in C-PCM water, in PySCF, 6 runs (29 atoms): 657 to 1,754 s each on 8 vCPUs (AMD EPYC, Intel Xeon).", "relaxation of the lowest candidates by B3LYP-D4 in C-PCM water, in PySCF, 3 runs (29 atoms): 649 to 776 s each on 8 vCPUs (AMD EPYC, Intel Xeon).", "vibrations by B3LYP-D4 in C-PCM water, in PySCF, 5 runs (29 atoms): 527 to 779 s each on 32 vCPUs (AMD EPYC, Intel Xeon).", "search by a learned potential (OrbMol-v2) plus a model of solvation, 2 runs (13 to 16 atoms): 172 to 433 s each on 16 vCPUs (AMD EPYC).", "relaxation of the lowest candidates by B3LYP-D4 in C-PCM water, in PySCF, 5 runs (3 to 16 atoms): 17 to 233 s each on 4 vCPUs (AMD EPYC).", "vibrations by B3LYP-D4 in C-PCM water, in PySCF (13 atoms): 165 s on 16 vCPUs (AMD EPYC).", "vibrations by B3LYP-D4 in C-PCM water, in PySCF, 4 runs (3 to 16 atoms): 7 to 267 s each on 4 vCPUs (AMD EPYC).", "search by a learned potential (OrbMol-v2) plus a model of solvation, 3 runs (3 to 9 atoms): 10 to 208 s each on 4 vCPUs (AMD EPYC).", "def2-TZVPD single points in PySCF, in four functionals in SMD water, and in ωB97M-V also in C-PCM and a vacuum, 5 runs (29 atoms): 571 to 955 s each on 8 vCPUs (AMD EPYC, Intel Xeon).", "def2-TZVPD single points in PySCF, in four functionals in SMD water, and in ωB97M-V also in C-PCM and a vacuum, 5 runs (3 to 16 atoms): 18 to 234 s each on 4 vCPUs (AMD EPYC, Intel Xeon)."]}